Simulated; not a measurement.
{"material": "amorphous Si₆₀B₂₇N₁₃ at 2.103 g/cm³", "nominal_atomic_percent": {"B": 27.0, "N": 13.0, "Si": 60.0}, "how_its_cells_were_made": "Learned potentials (NEPs) cooled 6 melts of about 100 atoms (starting temperature 2500 to 3500 K) at 5.6 to 31 K/ps, at the stated density. Of several coolings of each, the amorphous one of lowest energy was annealed by the learned potential PET-MAD. The amorphous ones were 6 from NEP89. VASP, in r²SCAN+rVV10 without spin, then relaxed each glass's atoms at 0 K. Springs hindered gas molecules from forming while it was hot. The density is an input. So fast a quench leaves far more dangling bonds than a real film has, and the composition may really crystallise or unmix.", "cell": "Number 5 of 6. One cell's values scatter about the glass's.", "atoms_in_the_cell": {"B": 27, "N": 13, "Si": 60}, "structure": {"method": "A learned potential's quench, last relaxed in r²SCAN+rVV10 by our DFT code.", "cubic_cell_side_angstrom": 11.946, "positions_angstrom": {"B": [[1.35, 8.03, 4.13], [6.14, 10.68, 6.77], [5.66, 9.73, 0.72], [9.99, 3.93, 11.88], [3.87, 1.2, 4.78], [3.93, 11.78, 3.72], [4.33, 10.58, 6.57], [4.48, 10.41, 4.43], [3.43, 9.9, 7.84], [2.45, 5.9, 0.9], [5.7, 6.7, 2.89], [5.05, 2.12, 5.72], [7.12, 1.95, 3.21], [3.79, 8.37, 8.39], [5.35, 6.33, 11.71], [0.46, 4.51, 0.27], [9.83, 4.15, 7.25], [8.14, 10.99, 4.21], [1.79, 3.98, 2.11], [11.15, 3.52, 8.14], [11.07, 4.1, 2.25], [6.85, 10.0, 8.24], [8.95, 5.25, 1.86], [6.96, 11.21, 5.39], [3.36, 11.41, 5.38], [2.24, 10.79, 8.68], [5.04, 5.37, 6.75]], "N": [[2.51, 5.25, 2.19], [2.93, 4.17, 4.82], [2.09, 7.0, 4.25], [2.54, 3.29, 7.62], [8.05, 5.78, 0.89], [5.2, 9.24, 4.17], [4.75, 5.99, 3.77], [11.33, 4.32, 11.31], [9.94, 4.32, 1.41], [2.48, 2.74, 2.42], [8.89, 5.51, 3.31], [1.65, 5.25, 11.82], [0.41, 4.01, 1.66]], "Si": [[9.21, 11.2, 6.0], [3.68, 9.99, 0.34], [1.78, 5.46, 10.05], [2.13, 1.74, 10.92], [1.29, 11.29, 5.49], [11.93, 0.99, 10.85], [3.36, 7.54, 11.91], [9.8, 6.55, 9.6], [5.98, 8.91, 5.76], [10.17, 1.28, 5.3], [3.8, 3.81, 6.38], [6.96, 11.51, 9.61], [5.86, 5.27, 4.94], [0.89, 2.85, 7.22], [6.39, 3.08, 1.77], [8.67, 10.88, 0.88], [0.38, 11.02, 1.91], [2.5, 7.65, 9.72], [8.41, 7.88, 5.87], [4.93, 0.55, 6.91], [9.81, 10.38, 10.87], [4.63, 7.3, 6.98], [2.54, 2.58, 4.14], [9.95, 4.32, 4.0], [10.28, 0.44, 1.65], [6.51, 11.46, 0.06], [3.07, 5.65, 3.81], [11.08, 1.31, 8.66], [8.46, 5.22, 11.18], [2.76, 11.48, 2.02], [9.89, 1.82, 11.72], [5.82, 8.18, 11.36], [8.75, 9.59, 7.71], [5.83, 0.65, 4.08], [0.59, 1.6, 5.21], [9.77, 9.38, 4.49], [11.51, 4.86, 9.64], [10.41, 8.81, 9.25], [8.82, 0.82, 3.39], [5.09, 2.99, 10.15], [5.04, 0.82, 9.24], [3.2, 11.6, 10.28], [7.64, 6.51, 4.03], [0.74, 11.66, 7.74], [9.13, 0.49, 9.88], [2.88, 3.48, 9.41], [0.84, 9.42, 9.61], [6.71, 3.03, 4.9], [5.85, 8.71, 2.59], [3.02, 1.67, 1.13], [6.37, 5.57, 1.34], [5.78, 8.44, 8.97], [8.93, 3.16, 5.82], [6.46, 5.92, 8.1], [0.09, 10.64, 11.52], [8.14, 9.57, 2.76], [8.81, 5.98, 7.55], [6.22, 5.08, 10.29], [0.21, 9.72, 3.98], [5.3, 1.73, 0.27]]}}, "density": {"method": "It's an input.", "g_per_cm3": 2.1}, "pressure": {"method": "The static pressure at that density, in r²SCAN+rVV10 by our DFT code.", "known_error": "It was within 1.5 GPa of VASP's in 19 films. It depends on the quench, and isn't a prediction of a deposited film's stress.", "gpa": -3.5}, "thermal_conductivity": {"method": "Calculated by the harmonic theory of Allen and Feldman, in r²SCAN+rVV10 without spin, by our plane-wave PAW DFT code. That relaxed the cell's atoms again at its volume, to 0.003 eV/Å, and found its force constants by perturbation theory, at 500 eV and the k-point (¼, ¼, ¼). They were interpolated to 4×4×4 wavevectors. The long-ranged forces of the Born charges are left out in this cell, where the filled and empty levels at that k-point, which may be a defect's, lie within 0.5 eV, and the levels there are smeared by 0.05 eV. A mode's diffusivity sums its couplings to the others by the heat flux, and we gave that sum's delta function a Gaussian's standard deviation of 1.3 meV, which is four spacings of the lower half of the modes. The modes have Bose–Einstein statistics, and the structure is frozen at every temperature. Anharmonicity, the long free paths of sound waves, any electrons' heat and a film's interfaces are left out.", "known_error": "It failed its check, and can read far too low. For 17 films of silicon nitride, silicon and carbon at room temperature, it gave a median 0.7 of the measured value, and 0.4 to 1.0 for eight in ten. It told them apart no better than one constant does. Hydrogenated silicon came out at a third of the measured value, and a bulk diamond-like carbon at under a tenth. Three carbon films read 0.8 to 1.5 at room temperature, and 0.4 to 0.9 at 100 K.", "at_300_k_w_per_m_k": 0.693, "along_x_y_and_z_at_300_k_w_per_m_k": [0.7, 0.68, 0.699], "by_temperature_w_per_m_k": {"100 K": 0.386, "150 K": 0.526, "200 K": 0.61, "250 K": 0.661, "300 K": 0.693, "400 K": 0.73, "500 K": 0.749, "600 K": 0.759}}, "notes_on_the_results": {"remarks": ["The cells that count have small voids, as 2% of their volume lies over 2.5 Å from any atom."]}, "run_times": ["r²SCAN+rVV10 relaxation, perturbation theory and Allen–Feldman sums in our DFT code (100 atoms): 560 s on 16 vCPUs (AMD EPYC)."]}